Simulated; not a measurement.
{"title": "The resistivity that dilute Ag adds to Cu", "method": "Plane-wave PAW DFT in our DFT code, at 570 eV with a Fermi–Dirac smearing of 0.1 eV. In a small cell of 64 sites, r²SCAN relaxed each defect from one or more shaken starts with no symmetry, and the lowest end was searched for lower electronic and magnetic states in each functional but LAK, which is run without spin, and only where r²SCAN finds no moment. A moment that gains under 0.01 eV is dropped. That form, and up to two within 0.2 eV of it, were then relaxed with their symmetry held in a large cell of 216 sites at the crystal's own lattice, which chose between them. The resistivity is that of a lone defect in the infinite metal, to all orders in the large cell's self-consistent potential (on 4×4×4 k-points), and is averaged over its equivalent sites and orientations. One at.% is one defect for each 100 of the crystal's atoms. PBEsol, RPBE and LAK take the same structure, scaled to their own volume of the crystal. It's the cold, dilute limit, with no phonons, clusters or Kondo effect, and with no spin–orbit coupling unless that is named.", "our tests": "In our r²SCAN tests on about ten symmetric defects in six good metals, a denser mesh or a smearing of 0.04 eV changed the resistivity by at most 2%, and a cell of half the size by at most 4% (or 5% for one very weak scatterer). On 28 impurities' places, about twice as many fresh starts of the same kinds found nothing lower by more than about 0.01 eV, but other kinds of start often did. The functionals' spread is no bound on the error. Where H, B, C, N, O, F, P, S, Cl or Ar stands for a host atom, it was also searched from farther off that site. That found a lower form or pair at about one site in five, as their records say. Other guests had that search only in a few roomy hosts. About 600 of the searched sites also had a wider search in VASP, which led to a still lower form or pair at about 4% of them, so some of the rest probably have one too.", "lab check": "This method passed its lab check on elemental metals. The main method differed from the measured residual resistivities of 67 solutes and vacancies, in 12 elemental metals, by 30% on average, where our limit for passing is 35%. The 6 vacancies were off by a factor of 1.6 on average (5 too high), and the 12 solutes in cobalt by a factor of 1.6 on average (11 too low). The worst was a magnetic solute, too low by a factor of 4.9 in r²SCAN, but within a quarter in three other functionals. The main method differed from 6 less certain values, among them Ru's only two, by a factor of 2.3 on average. We found no measurement for Rh, Ir or a compound.", "host": {"formula": "Cu", "structure": "fcc", "space group": "Fm-3m (225)", "a, b and c in r²SCAN, Å": [3.576, 3.576, 3.576]}, "defects": [{"defect": "Ag on the Cu site", "the added resistivity in the dilute limit, in µΩ·cm per at.%, as a mean over directions": {"r²SCAN": 0.101, "PBEsol": 0.104, "RPBE": 0.096, "LAK": 0.11}, "the methods' range, as % of their mean": 14, "that resistivity from the small cell, in r²SCAN": {"relaxed": 0.084, "with the host's atoms left on their sites": 0.024}, "the relaxed defect, in r²SCAN": {"nearest atoms' distances from it, Å (and those of their sites in the perfect crystal)": ["12 Cu at 2.59 (2.53)"], "largest move of a host atom, Å": 0.06, "swelling of the crystal at a fixed number of sites, Å³, from the stress": 6.6, "Bader charge, e": -0.18}, "search": {"starts": 1}}], "series": ["The resistivity of Ag in place of an atom in conductors for wiring", "The resistivity of foreign atoms on the Cu site of Cu"], "structures, in r²SCAN": {"crystal": {"primitive vectors, Å": [[0.0, 1.7879, 1.7879], [1.7879, 0.0, 1.7879], [1.7879, 1.7879, 0.0]], "atoms, Å": ["Cu 0 0 0"], "supercell, in primitive vectors": [[6, 0, 0], [0, 6, 0], [0, 0, 6]]}, "Ag on the Cu site": {"place in the crystal, Å": [0.0, 0.0, 0.0], "nearest atoms, from there": ["Ag 0 0 0", "Cu 1.833 1.833 0", "Cu -1.833 -1.833 0", "Cu 1.833 0 1.833", "Cu 0 -1.833 1.833", "Cu -1.833 0 -1.833", "Cu 0 1.833 -1.833", "Cu 0 1.833 1.833", "Cu -1.833 0 1.833", "Cu -1.833 1.833 0", "Cu 0 -1.833 -1.833", "Cu 1.833 0 -1.833", "Cu 1.833 -1.833 0", "Cu 0 0 3.573", "Cu 0 3.573 0", "Cu -3.573 0 0", "Cu 3.573 0 0", "Cu 0 -3.573 0", "Cu 0 0 -3.573"]}}, "run_times": ["r²SCAN relaxation of the perfect crystal in our DFT code (1 atoms): 4 s on 8 vCPUs (AMD EPYC).", "r²SCAN relaxations from several starts, without symmetry, in our DFT code (64 atoms): 617 s on 16 vCPUs (AMD EPYC).", "r²SCAN search for lower electronic states in our DFT code (64 atoms): 372 s on 16 vCPUs (AMD EPYC).", "PBEsol stresses of the perfect crystal, for its volume, in our DFT code (1 atoms): 5 s on 8 vCPUs (AMD EPYC).", "PBEsol search for lower electronic states in our DFT code (64 atoms): 141 s on 16 vCPUs (AMD EPYC).", "RPBE stresses of the perfect crystal, for its volume, in our DFT code (1 atoms): 6 s on 8 vCPUs (AMD EPYC).", "RPBE search for lower electronic states in our DFT code (64 atoms): 161 s on 16 vCPUs (AMD EPYC).", "r²SCAN relaxation in our DFT code (216 atoms): 78 s on 16 vCPUs (AMD EPYC).", "r²SCAN residual resistivity in our DFT code, 3 runs (64 to 216 atoms): 37 to 386 s each on 16 vCPUs (AMD EPYC).", "PBEsol residual resistivity in our DFT code (216 atoms): 312 s on 16 vCPUs (AMD EPYC).", "RPBE residual resistivity in our DFT code (216 atoms): 266 s on 16 vCPUs (AMD EPYC).", "LAK stresses of the perfect crystal, for its volume, in our DFT code (1 atoms): 6 s on 8 vCPUs (AMD EPYC).", "LAK residual resistivity in our DFT code (216 atoms): 351 s on 16 vCPUs (AMD EPYC).", "r²SCAN single point on the perfect supercell in our DFT code, 2 runs (64 to 216 atoms): 12 to 35 s each on 16 vCPUs (AMD EPYC).", "PBEsol single point on the perfect supercell in our DFT code (216 atoms): 30 s on 16 vCPUs (AMD EPYC).", "RPBE single point on the perfect supercell in our DFT code (216 atoms): 32 s on 16 vCPUs (AMD EPYC).", "r²SCAN stresses of the perfect crystal, for its volume, in our DFT code (1 atoms): 7 s on 8 vCPUs (AMD EPYC)."]}